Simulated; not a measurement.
{"formula": "Al2AmS4", "space_group": "Cccm", "property": "band gap", "method": {"name": "HSE06, without phonons or spin–orbit coupling, but for the values that name the coupling", "program": "our DFT code", "known_error": "We have no test on such magnets, and in our tests on four magnetic dioxides of actinides HSE06 missed the measured gap by 0.3 eV on average."}, "notes": ["The least direct gap is taken within one spin.", "With americium this gap may depend on the code: in our one test, of its diiodide, VASP's was 0.4 eV narrower than our DFT code's.", "HSE06's band edges were sought on its k-mesh, at points where the ground state's bands lie at or near their edges, and where its own levels pointed to a narrower gap. So a place that symmetry doesn't fix is usually taken from those bands, and is only rough.", "That is with the moments along c, and is only an estimate, since a magnet's band edges may be other states in the two methods.", "Coordinates of k are in the reciprocal axes of the conventional cell.", "The remaining notes are on the crystal's structure and ground state.", "Nearly all the compounds of Am from which the hull is built are copies of like elements' compounds, so a missing competing phase is likelier than usual.", "A partly filled 5f shell has several states in r²SCAN, and a calculation can end in one that is up to 0.1 eV per atom above the lowest, with another gap and another ranking of the magnetic orders. In our tests against measurement, r²SCAN bound trivalent americium too weakly, by about 0.8 eV for each Am atom, and tetravalent by 0.4. So it can make americium divalent where it really isn't.", "The ground state's moments on americium are the spins alone, without the orbital moments that spin–orbit coupling brings. In trivalent americium, the usual kind, the orbital moment cancels the spin, so americium may really have no moment.", "r²SCAN puts the filled 5f levels of americium too high and the empty ones too low, so the real gap may be much wider than r²SCAN's.", "r²SCAN can choose the wrong magnetic order, or give one to a crystal that really has none."], "structure": {"cell": {"a": 5.946, "b": 10.348, "c": 10.392}, "sites": [["Al", "8l", 0.0011, 0.2609, 0], ["Am", "4a", 0, 0, 0.25], ["S", "8k", 0.25, 0.25, 0.1644], ["S", "8l", 0.2335, 0.914, 0]], "relaxed_in": "r²SCAN", "starting_structure": "a guess, made by putting other elements into another crystal's structure, with its cell estimated from like compounds, by learned potentials and a fit to DFT's volumes"}, "values": {"band_gap_eV": 2.27, "gap_type": "indirect", "valence_top_at": "near k = (0.21, 1, 0)", "conduction_bottom_at": "Γ", "least_direct_gap_eV": 2.3, "least_direct_gap_at": "Γ", "band_gap_with_spin_orbit_eV": 1.68}, "ground_state": {"method": "r²SCAN", "program": "our DFT code", "energy_above_hull_meV_per_atom": 0, "band_gap_eV": 1.03, "band_gap_with_spin_orbit_eV": 0.44, "magnetic_order": "ferromagnetic"}, "notes_on_the_results": {"notes": ["Both edges belong to the majority spin.", "The gap with spin–orbit coupling is HSE06's, less the 0.59 eV that the coupling takes from the gap in r²SCAN on this structure."]}, "run_times": {"this_property": ["Our DFT code, HSE06 single point with band energies (14 atoms, 24 k-points, bands at 4 k-points, spin-polarised): 2.9 min on 16 vCPUs (Intel Xeon).", "Our DFT code, PBEsol+U single point (14 atoms, 12 k-points, spin-polarised): 20 s on 4 vCPUs (Intel Xeon).", "Our DFT code, HSE06 single point (14 atoms, 24 k-points, spin-polarised): 1.7 min on 16 vCPUs (Intel Xeon).", "Together these used 75 vCPU-minutes."]}}